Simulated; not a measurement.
{"formula": "Bi3InO6", "space_group": "R-3", "property": "orbital make-up of the electronic states", "method": {"name": "r²SCAN, with Löwdin's projections of the states", "program": "our DFT code", "known_error": "In our tests on 61 crystals, our DFT code and VASP agreed within 0.05 eV on a centre and 1 point on a share nine times in ten, but another choice of orbitals often changes a share by 10 to 60% of itself, and typically moves a centre by 0.1 eV, or by 0.3 for an early metal's d and 0.7 for a metal's p."}, "notes": ["Our DFT code projects the states on free atoms' orbitals, made orthogonal by Löwdin's method, and our own script averages over energy, so counts and shares are approximate.", "A shell's centre is the mean energy of the middle 80% of its filled states, over all its element's atoms, and its marks are the means around their 10% and 90% points. Its count includes its share of the bonds, so a formally empty shell has one too.", "What a shell has below the lowest energy that is counted, as in the 2s bands of N, O and F, is left out, so its count can be short.", "Energies are from the valence-band top, and states are counted down to −12 eV, or −17 for Bi 6s and In 5s. A shell may have gaps between its marks, so its centre is a mean and needn't be a level. Weight in a distant band can pull a mark far out, and the centre too.", "The shares of the highest filled and the lowest empty state are means over any states that are degenerate with them. Those within 0.3 eV can differ, since a flatter band nearby can outweigh that state.", "The rest of the states lies in shells that aren't named, such as most elements' outer s, or in no orbital, as between the atoms.", "These states are calculated without spin–orbit coupling, which would split Bi 6p and In 5p.", "The remaining notes are on the crystal's structure and ground state.", "With spin–orbit coupling a gap in r²SCAN is usually too narrow, so it needn't be nearer the real one than the gap without."], "values": {"filled_shells": {"Bi 6s": {"electrons_per_atom": 1.7, "centre_eV": -8.29, "lower_mark_eV": -9.9, "upper_mark_eV": -0.7}, "Bi 6p": {"electrons_per_atom": 1.4, "centre_eV": -3.54, "lower_mark_eV": -4.8, "upper_mark_eV": -1.4}, "In 5s": {"electrons_per_atom": 0.5, "centre_eV": -5.15, "lower_mark_eV": -6.2, "upper_mark_eV": -3.9}, "In 5p": {"electrons_per_atom": 0.7, "centre_eV": -3.61, "lower_mark_eV": -6.3, "upper_mark_eV": -2.0}, "O 2p": {"electrons_per_atom": 5.0, "centre_eV": -2.53, "lower_mark_eV": -5.2, "upper_mark_eV": -0.8}}, "shares_within_0.3_eV_of_the_valence_band_top_percent": {"O 2p": 74, "Bi 6s": 17, "Bi 6p": 6, "the rest": 3}, "shares_within_0.3_eV_of_the_conduction_band_bottom_percent": {"Bi 6p": 65, "O 2p": 14, "In 5s": 4, "Bi 6s": 2, "In 5p": 2, "the rest": 15}, "shares_of_the_highest_filled_state_percent": {"O 2p": 76, "Bi 6s": 16, "Bi 6p": 5, "the rest": 2}, "shares_of_the_lowest_empty_state_percent": {"Bi 6p": 65, "O 2p": 16, "In 5s": 2, "In 5p": 1, "Bi 6s": 1, "the rest": 14}}, "structure": {"cell": {"a": 10.327, "c": 10.749}, "sites": [["Bi", "18f", 0.05, 0.2571, 0.2031], ["In", "3a", 0, 0, 0], ["In", "3b", 0, 0, 0.5], ["O", "18f", 0.0202, 0.1725, 0.8715], ["O", "18f", 0.0562, 0.2017, 0.3936]], "relaxed_in": "r²SCAN", "starting_structure": "a calculated one from the Alexandria database"}, "ground_state": {"method": "r²SCAN", "program": "our DFT code", "energy_above_hull_meV_per_atom": 59, "magnetic_order": "none"}, "notes_on_the_results": {"notes": ["The remaining notes are on the crystal's structure and ground state.", "Without spin–orbit coupling, a wide gap in r²SCAN of an oxide of Bi is typically within about 10% of the measured edge of absorption."]}, "run_times": {"this_property": ["Our DFT code, r²SCAN single point with density of states (20 atoms, 4×4×4 k-mesh, 8×8×8 k-mesh for the density of states): 21 s on 16 vCPUs (AMD EPYC)."]}}